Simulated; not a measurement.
{"formula": "ZrTi2Zn9", "space_group": "R-3m", "property": "magnetocrystalline anisotropy and orbital moments", "method": {"name": "r²SCAN with spin–orbit coupling, in the projected form, by second variation, summed by tetrahedra", "program": "dft", "known_error": "On 20 ferromagnetic metals in our tests, given their measured structures and orders, it had the measured easy direction for 16 and the anisotropy constant within a factor of two for 10, but another order can reverse its sign. r²SCAN has no unique form for spins that can tilt. On 60 random magnets with small cells, in the DFT code but with smearing, older PAW data and coarser k-meshes, the spin–orbit part in its multicollinear form, which we trust less, differed from the projected form's by a median of 21%, and had the other sign for 6. In the projected form, second variation came within 10% of self-consistent runs for 56 of the 58 of those that had both."}, "notes": ["The anisotropy is for 0 K, and includes the dipolar energy. We haven't tested the orbital moments against measurements.", "The remaining notes are on the crystal's structure and ground state.", "r²SCAN can give a metal moments that are too large, or that the real one lacks, and can choose the wrong order."], "values": {"anisotropy_constant_MJ_per_m3": -0.05, "anisotropy_energy_meV_per_magnetic_atom": -0.028, "easy_plane_at_right_angles_to": "c", "direction_is_clear_of_the_k_point_error": true, "orbital_moments_μB": {"spins along c": {"Ti": -0.016}, "spins along a": {"Ti": -0.021}}}, "structure": {"cell": {"a": 5.056, "c": 24.423}, "sites": [["Zr", "3a", 0, 0, 0], ["Ti", "6c", 0, 0, 0.1449], ["Zn", "3b", 0, 0, 0.5], ["Zn", "6c", 0, 0, 0.3346], ["Zn", "18h", 0.1634, 0.8366, 0.2479]], "relaxed_in": "r²SCAN", "starting_structure": "a calculated one from the Alexandria database"}, "ground_state": {"method": "r²SCAN", "program": "dft", "energy_above_hull_meV_per_atom": 27, "magnetic_order": "antiferromagnetic"}, "notes_on_the_results": {"notes": ["In the calculated order, spins are parallel out to 5.93 Å, and opposed in all of the Ti–Ti pairs at 7.08 Å and in none at 7.79 Å. The real crystal's pattern can be another.", "Spin–orbit coupling is added to the collinear state by second variation. In r²SCAN the spin moments within atomic spheres are Ti ±0.99 μB.", "The spins lie in the plane at right angles to c. Along c they cost 0.0279 meV per magnetic atom more, so K = −0.050 MJ/m³, to within about 0.001 from the k-points and how they are summed.", "In meV per magnetic atom, the energy along a less that along c is made of −0.0157 from spin–orbit coupling in second variation with smearing, +0.0014 from removing the smearing and −0.0136 from the dipolar fields between the atoms (without a sample's shape). Half the change in each element's spin–orbit energy is Zr −0.0072, Ti −0.0015, Zn −0.0071. That splits what two elements cause together equally between them, and would add up to the first part if second order were exact.", "Orbital moments are means over a site's atoms, projected on orthogonalised (Löwdin) atomic orbitals, in second variation, and positive where parallel to the atom's spin.", "The dipolar part is summed over the spin density of the run without spin–orbit coupling. It leaves out each atom's field on itself, taking an atom to be all the points that lie nearest to it. With touching spheres as the atoms, it would be −0.0138 meV per magnetic atom, in place of −0.0136.", "In its projected form, r²SCAN sees the spin density only along the direction that is being tested, so a tilt of the spins away from that direction has no exchange field.", "The finest k-mesh has 1,024 points. The directions' energies are summed on it by tetrahedra, which have no smearing but converge more slowly with the k-mesh. The density, the spin and orbital moments and the elements' shares have a Gaussian smearing of 0.1 eV. The PAW data and the cutoff, of 396 eV, are the defaults of the DFT code."]}, "run_times": {"this_property": ["r²SCAN single point (24 atoms, 128 k-points, spin-polarised): 32 s on 8 vCPUs (AMD EPYC).", "NumPy and SciPy, dipolar sum over the spin density: 6 s on 8 vCPUs (AMD EPYC).", "r²SCAN single point with force-theorem magnetic anisotropy, continued from the converged state, 2 runs (24 atoms, 128 k-points, spin-polarised): 1.7 min and 4.7 min (1,024-point k-mesh for the non-self-consistent bands) on 8 vCPUs (AMD EPYC).", "Together these used 56 vCPU-minutes."]}}